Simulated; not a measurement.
{"formula": "In2WO6", "space_group": "Pnnm", "property": "Bader charges", "method": {"name": "r²SCAN, with Bader's analysis of the density", "program": "our DFT code", "known_error": "In our tests on over 100 crystals, our DFT code's and VASP's mean charges of an element differed by 0.01 e in the median, and by about 0.3 e at most, in perchlorates, where our DFT code's match a calculation with all the electrons."}, "notes": ["A Bader charge is not an oxidation state: in a salt it's usually smaller, and in an alloy it also counts how the atoms share the space.", "Our own script averages the atoms' charges, and gives any maximum of the density on a bond between two like atoms of a non-metal or metalloid to those atoms.", "The values leave out spin–orbit coupling.", "The remaining notes are on the crystal's structure and ground state.", "The gap in r²SCAN is typically 20 to 30% too narrow, by our tests."], "values": {"mean_charges_e": {"In": 2.05, "W": 3.18, "O": -1.21}, "mean_basin_volumes_Å3": {"In": 11.9, "W": 8.6, "O": 14.6}}, "structure": {"cell": {"a": 5.083, "b": 5.355, "c": 8.822}, "sites": [["In", "4e", 0, 0, 0.1982], ["W", "2c", 0, 0.5, 0], ["O", "4g", 0.1872, 0.1961, 0], ["O", "8h", 0.2159, 0.6497, 0.1573]], "relaxed_in": "r²SCAN", "starting_structure": "a calculated one from the Alexandria database"}, "ground_state": {"method": "r²SCAN", "program": "our DFT code", "energy_above_hull_meV_per_atom": 84, "magnetic_order": "none"}, "notes_on_the_results": {"notes": ["The remaining notes are on the crystal's structure and ground state.", "The crystal lies 84 meV per atom above another structure of this formula, one built by analogy with a form of Fe₂WO₆, in space group Pbcn."]}, "run_times": {"this_property": ["Our DFT code, r²SCAN single point with Bader charges (18 atoms, 150 k-points): 43 s on 4 vCPUs (AMD EPYC)."]}}